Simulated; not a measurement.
{"formula": "In3Ga2Sn4", "space_group": "C2/c", "property": "orbital make-up of the electronic states", "method": {"name": "r²SCAN, with Löwdin's projections of the states", "program": "our DFT code", "known_error": "In our tests on 61 crystals, our DFT code and VASP agreed within 0.05 eV on a centre and 1 point on a share nine times in ten, but another choice of orbitals often changes a share by 10 to 60% of itself, and typically moves a centre by 0.1 eV, or by 0.3 for an early metal's d and 0.7 for a metal's p."}, "notes": ["Our DFT code projects the states on free atoms' orbitals, made orthogonal by Löwdin's method, and our own script averages over energy, so counts and shares are approximate.", "A shell's centre is the mean energy of the middle 80% of its filled states, over all its element's atoms, and its marks are the means around their 10% and 90% points. Its count includes its share of the bonds, so a formally empty shell has one too.", "Energies are from the Fermi level, and states are counted down to −17 eV. A shell may have gaps between its marks, so its centre is a mean and needn't be a level. Weight in a distant band can pull a mark far out, and the centre too.", "Densities of states are of both spins, and are converged to about 5%, except beside narrow peaks and in dips. Those at the Fermi level are averaged over about 0.1 eV, so beside a steep edge they take in its tail.", "The rest of the states lies in shells that aren't named, such as most elements' outer s, or in no orbital, as between the atoms.", "These states are calculated without spin–orbit coupling, which would split In 5p and Sn 5p.", "The remaining notes are on the crystal's structure and ground state.", "r²SCAN puts grey tin, the reference for Sn, about 0.1 eV per atom too far below white tin, the metal (against the real difference in Mehl et al., arXiv:2010.07168). So a metal's formation energy can be about 0.1 eV too high for each Sn atom, as our fit to measured intermetallics also finds, with a wide scatter. That changes its energy above the hull only where elemental Sn is a competing phase."], "caution": "The crystal's structure or ground state is in some doubt; see the notes after the results.", "structure": {"cell": {"a": 13.71, "b": 11.532, "c": 6.788, "beta": 117.33}, "sites": [["In", "4e", 0, -0.0381, 0.25], ["In", "8f", 0.0758, 0.4007, 0.0722], ["Ga", "8f", 0.2645, 0.1191, 0.4761], ["Sn", "8f", 0.0797, 0.202, 0.4989], ["Sn", "8f", 0.2401, 0.1242, 0.0494]], "relaxed_in": "r²SCAN", "starting_structure": "a calculated one from the Alexandria database"}, "values": {"filled_shells": {"In 5s": {"electrons_per_atom": 1.3, "centre_eV": -4.88, "lower_mark_eV": -8.4, "upper_mark_eV": -1.4}, "In 5p": {"electrons_per_atom": 1.7, "centre_eV": -3.4, "lower_mark_eV": -8.7, "upper_mark_eV": -0.5}, "Ga 4s": {"electrons_per_atom": 1.2, "centre_eV": -5.9, "lower_mark_eV": -9.7, "upper_mark_eV": -1.8}, "Ga 4p": {"electrons_per_atom": 2.0, "centre_eV": -3.65, "lower_mark_eV": -8.6, "upper_mark_eV": -0.6}, "Sn 5s": {"electrons_per_atom": 1.4, "centre_eV": -6.9, "lower_mark_eV": -9.8, "upper_mark_eV": -2.3}, "Sn 5p": {"electrons_per_atom": 2.4, "centre_eV": -3.02, "lower_mark_eV": -7.5, "upper_mark_eV": -0.6}}, "states_at_the_fermi_level_per_eV_per_atom": 0.36, "mean_states_per_eV_per_atom_in_ranges_from_the_fermi_level": {"−1.5 to 0 eV": 0.48, "−0.3 to 0 eV": 0.45, "0 to 0.3 eV": 0.37, "0 to 1.5 eV": 0.42}, "shares_at_the_fermi_level_percent": {"Sn 5p": 40, "In 5p": 24, "Ga 4p": 16, "In 5s": 8, "Sn 5s": 7, "Ga 4s": 4, "the rest": 2}, "states_at_the_fermi_level_per_eV_per_atom_of_its_element": {"In 5s": 0.087, "In 5p": 0.26, "Ga 4s": 0.062, "Ga 4p": 0.25, "Sn 5s": 0.057, "Sn 5p": 0.32}}, "ground_state": {"method": "r²SCAN", "program": "our DFT code", "energy_above_hull_meV_per_atom": 101, "magnetic_order": "none"}, "notes_on_the_results": {"notes": ["Within 1.5 eV of the Fermi level the density of states, per eV and atom and averaged over about 0.1 eV, is highest (0.55) at −1.05 eV. Within 1.5 eV of the Fermi level it is lowest (0.35) at +0.05 eV.", "The remaining notes are on the crystal's structure and ground state.", "The crystal's relaxation moved far from the starting structure."]}, "run_times": {"this_property": ["Our DFT code, r²SCAN single point with density of states (18 atoms, 150 k-points, 704-point k-mesh for the density of states): 2.2 min on 16 vCPUs (Intel Xeon)."]}}